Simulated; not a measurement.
{"formula": "HfPd12Cu6", "space_group": "R-3", "property": "orbital make-up of the electronic states", "method": {"name": "r²SCAN, with Löwdin's projections of the states", "program": "our DFT code", "known_error": "In our tests on 61 crystals, our DFT code and VASP agreed within 0.05 eV on a centre and 1 point on a share nine times in ten, but another choice of orbitals often changes a share by 10 to 60% of itself, and typically moves a centre by 0.1 eV, or by 0.3 for an early metal's d and 0.7 for a metal's p."}, "notes": ["Our DFT code projects the states on free atoms' orbitals, made orthogonal by Löwdin's method, and our own script averages over energy, so counts and shares are approximate.", "A shell's centre is the mean energy of the middle 80% of its filled states, over all its element's atoms, and its marks are the means around their 10% and 90% points. Its count includes its share of the bonds, so a formally empty shell has one too.", "Energies are from the Fermi level, and states are counted down to −12 eV, or −17 for Hf 5d. A shell may have gaps between its marks, so its centre is a mean and needn't be a level. Weight in a distant band can pull a mark far out, and the centre too.", "Densities of states are of both spins, and are converged to about 5%, except beside narrow peaks and in dips. Those at the Fermi level are averaged over about 0.1 eV, so beside a steep edge they take in its tail.", "The rest of the states lies in shells that aren't named, such as most elements' outer s, or in no orbital, as between the atoms. Most metals' empty p shells aren't projected on, so their neighbours' counts and shares take in part of that weight.", "These states are calculated without spin–orbit coupling, which would split Hf 5d."], "structure": {"cell": {"a": 11.805, "c": 6.703}, "sites": [["Hf", "3a", 0, 0, 0], ["Pd", "18f", 0.0123, 0.1408, 0.6644], ["Pd", "18f", 0.0653, 0.5603, 0.6718], ["Cu", "18f", 0.0343, 0.2801, 0.3257]], "relaxed_in": "r²SCAN", "starting_structure": "a calculated one from the Alexandria database"}, "values": {"filled_shells": {"Hf 5d": {"electrons_per_atom": 2.6, "centre_eV": -3.37, "lower_mark_eV": -5.0, "upper_mark_eV": -1.0}, "Pd 4d": {"electrons_per_atom": 9.4, "centre_eV": -2.7, "lower_mark_eV": -4.7, "upper_mark_eV": -0.7}, "Cu 3d": {"electrons_per_atom": 9.8, "centre_eV": -2.16, "lower_mark_eV": -3.7, "upper_mark_eV": -0.9}}, "states_at_the_fermi_level_per_eV_per_atom": 0.41, "mean_states_per_eV_per_atom_in_ranges_from_the_fermi_level": {"−1.5 to 0 eV": 1.65, "−0.3 to 0 eV": 0.76, "0 to 0.3 eV": 0.33, "0 to 1.5 eV": 0.32}, "shares_at_the_fermi_level_percent": {"Pd 4d": 64, "Cu 3d": 10, "Hf 5d": 4, "the rest": 22}, "states_at_the_fermi_level_per_eV_per_atom_of_its_element": {"Hf 5d": 0.28, "Pd 4d": 0.42, "Cu 3d": 0.13}}, "ground_state": {"method": "r²SCAN", "program": "our DFT code", "energy_above_hull_meV_per_atom": 40, "magnetic_order": "none"}, "notes_on_the_results": {"notes": ["Within 1.5 eV of the Fermi level the density of states, per eV and atom and averaged over about 0.1 eV, is highest (2.40) at the lower end of that range. Within 1.5 eV of the Fermi level it is lowest (0.24) at +1.05 eV."]}, "run_times": {"this_property": ["Our DFT code, r²SCAN single point with density of states (19 atoms, 7×7×7 k-mesh, 12×12×12 k-mesh for the density of states): 3.5 min on 16 vCPUs (Intel Xeon)."]}}